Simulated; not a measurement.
{"formula": "CsZnVP6O18", "space_group": "P1", "property": "band gap", "method": {"name": "HSE06, without phonons or spin–orbit coupling", "program": "dft", "known_error": "In our tests on seven magnetic oxides of Ti or V, HSE06's gap was 0.9 to 2.2 eV wider than the measured one."}, "notes": ["The least direct gap is taken within one spin.", "HSE06's band edges were sought on its k-mesh, at points where the ground state's bands lie at or near their edges, and where its own levels pointed to a narrower gap. So a place that symmetry doesn't fix is usually taken from those bands, and is only rough.", "Excitations within a partly filled d shell can absorb light far below this gap.", "Coordinates of k are in the reciprocal axes of the conventional cell.", "The remaining notes are on the crystal's structure and ground state.", "r²SCAN+U can choose the wrong magnetic order, or give one to a crystal that really has none."], "caution": "The crystal's structure or ground state is in some doubt; see the notes after the results.", "structure": {"cell": {"a": 6.338, "b": 8.385, "c": 8.45, "alpha": 104.52, "beta": 106.38, "gamma": 101.29}, "sites": [["Cs", "1a", -0.034, 0.0062, 0.0013], ["Zn", "1a", 0.436, 0.8234, 0.2534], ["V", "1a", 0.475, 0.281, 0.8276], ["P", "1a", 0.3359, 0.6424, 0.8442], ["P", "1a", 0.3663, 0.8751, 0.6307], ["P", "1a", 0.5403, 0.2319, 0.4459], ["P", "1a", 0.5681, 0.4656, 0.2325], ["P", "1a", 0.9589, 0.3295, 0.7469], ["P", "1a", 0.9471, 0.776, 0.3238], ["O", "1a", 0.0739, 0.5221, 0.764], ["O", "1a", 0.1034, 0.8512, 0.5278], ["O", "1a", 0.0927, 0.7675, 0.2139], ["O", "1a", 0.1366, 0.2365, 0.7808], ["O", "1a", 0.3556, 0.7039, 0.6837], ["O", "1a", 0.4414, 0.0281, 0.7927], ["O", "1a", 0.399, 0.5633, 0.2012], ["O", "1a", 0.3584, 0.7928, -0.0098], ["O", "1a", 0.4178, 0.2477, 0.5748], ["O", "1a", 0.4464, 0.08, 0.2868], ["O", "1a", 0.4961, 0.5338, 0.8703], ["O", "1a", 0.5514, 0.3158, 0.0824], ["O", "1a", 0.5106, 0.8741, 0.5202], ["O", "1a", 0.5551, 0.4019, 0.3936], ["O", "1a", 0.8114, 0.3264, 0.8567], ["O", "1a", 0.7775, 0.8743, 0.2925], ["O", "1a", 0.8267, 0.5844, 0.313], ["O", "1a", 0.8055, 0.2517, 0.5456]], "relaxed_in": "r²SCAN+U (U = 1 eV on V)", "starting_structure": "a calculated one from the Materials Project"}, "values": {"band_gap_eV": 3.47, "gap_type": "indirect", "valence_top_at": "zone-boundary point k = (0, 0, 0.5)", "conduction_bottom_at": "zone-boundary point k = (0.5, −0.5, 0)", "least_direct_gap_eV": 3.53, "least_direct_gap_at": "near k = (−0.26, 0.17, 0.3)", "sizes_of_the_largest_moments_within_atomic_spheres_μB": {"V": 1.57}}, "ground_state": {"method": "r²SCAN+U", "program": "dft", "energy_above_hull_meV_per_atom": 0, "band_gap_eV": 1.76, "magnetic_order": "ferromagnetic", "kind_of_order_is_decided_in_this_method": false}, "notes_on_the_results": {"notes": ["Both edges belong to the majority spin.", "The remaining notes are on the crystal's structure and ground state.", "The magnetic order is undecided, since the lowest states are too close to rank with confidence."]}, "run_times": {"this_property": ["HSE06 single point with band energies (27 atoms, 24 k-points, bands at 5 k-points, spin-polarised): 3.4 min on 16 vCPUs (Intel Xeon)."]}}